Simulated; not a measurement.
{"formula": "PdCu3Au3", "space_group": "R-3", "property": "relaxed structure and formation energy", "method": {"name": "r²SCAN", "program": "dft", "known_error": "On alloys and other crystals with few anions or none in our tests, it missed measured formation enthalpies by 0.05 eV per atom and volumes by 1.5% on average. Its competing phases and elements may have used any of our builds. Put on one zero, their energies agreed within 0.13 meV per atom in nine of ten, but about one magnetic run in fifty ended in another state."}, "notes": ["A learned potential took the relaxation's first steps, and DFT finished it. No distortion of lower symmetry was looked for, except any that an order of spins or orbitals brings, so the crystal may be unstable against one.", "The values with spin–orbit coupling rest on a further run, with no atom moved. All the others leave it out.", "The hull is built from a list of measured and predicted phases of these elements, in the same method. Most of those were relaxed by a learned potential and then loosely by DFT, which in a few left the potential's cell as it was.", "In our tests the cohesive energies of 22 transition metals missed by 0.4 eV per atom on average, and a compound carries its elements' errors in proportion.", "The states at the Fermi level are averaged over about 0.1 eV.", "The formation energy is relative to fcc Pd (ferromagnetic in r²SCAN, unlike the real metal; the moments lower that metal by about 10 meV per Pd atom), fcc Cu and fcc Au.", "Our list of phases has no other structure of this formula, so none was compared."], "structure": {"cell": {"a": 7.288, "c": 13.394}, "sites": [["Pd", "6c", 0, 0, 0.2401], ["Cu", "18f", 0.0481, 0.2294, 0.9187], ["Au", "18f", 0.0304, 0.243, 0.4148]], "relaxed_in": "r²SCAN", "before_relaxation": {"source": "a calculated one from the Alexandria database", "space_group": "R-3", "cell": {"a": 7.381, "c": 13.542}, "sites": [["Pd", "6c", 0, 0, 0.2407], ["Cu", "18f", 0.0485, 0.2302, 0.9184], ["Au", "18f", 0.0312, 0.2429, 0.4149]]}}, "values": {"formation_energy_eV_per_atom": -0.066, "energy_above_hull_meV_per_atom": 35, "cohesive_energy_eV_per_atom": 3.79, "band_gap_eV": 0.0, "states_at_fermi_level_per_eV_per_atom": 0.29, "unenhanced_sommerfeld_coefficient_mJ_per_K2_per_mol_of_atoms": 0.7, "density_g_per_cm3": 14.36, "volume_Å3_per_atom": 14.67, "magnetic_order": "none", "formation_energy_with_spin_orbit_eV_per_atom": -0.074, "band_gap_with_spin_orbit_eV": 0.0, "states_at_fermi_level_with_spin_orbit_per_eV_per_atom": 0.3, "dimensions_of_bonding": 3, "is_polar": false, "nearest_neighbours_Å": {"Cu–Au": 2.61, "Pd–Cu": 2.62}, "neighbours": {"Pd": "6 Cu (3 at 2.62 and 3 at 2.81 Å) and 6 Au (3 at 2.76 and 3 at 2.88 Å) [cuboctahedron]", "Cu": "5 Au at 2.61 to 2.94 Å, 2 Pd at 2.62 and 2.81 Å and 5 Cu (2 at 2.64, 2 at 2.66 and 1 at 2.81 Å) [cuboctahedron]", "Au": "5 Cu at 2.61 to 2.94 Å, 2 Pd at 2.76 and 2.88 Å and 5 Au (1 at 2.80, 2 at 2.83 and 2 at 2.89 Å) [cuboctahedron]"}, "lowest_mixture_of_other_formulas": [{"formula": "PdCu3Au2", "space_group": "P4/nmm", "share_of_atoms": 0.735, "formation_energy_eV_per_atom": -0.115, "structure_is_from": "our own calculations"}, {"formula": "CuAu2", "space_group": "I4/mmm", "share_of_atoms": 0.184, "formation_energy_eV_per_atom": -0.046, "structure_is_from": "Alexandria"}, {"formula": "PdAu3", "space_group": "I4/mmm", "share_of_atoms": 0.082, "formation_energy_eV_per_atom": -0.092, "structure_is_from": "the Materials Project"}], "energy_above_that_mixture_meV_per_atom": 35}, "notes_on_the_results": {"notes": ["No lower state came from starting with parallel or opposed spins.", "Its electrons could fill whole bands, but these overlap the next by at least 1.57 eV."]}, "run_times": {"relaxation_and_ground_state": ["The learned potential PET-MAD, first guess at the structure, which DFT may not use (14 atoms): 13 s on 4 vCPUs (Intel Xeon).", "r²SCAN single point, 3 runs (14 atoms): from 22 s (50 k-points, spin-polarised) to 30 s (6×6×6 k-mesh, light settings) on 4 vCPUs (Intel Xeon), summing to 79 s.", "r²SCAN single point, 9 runs: from 6 s (14 atoms, 162 k-points, spin-polarised, light settings) to 2.7 min (28 atoms, 108 k-points, spin-polarised, light settings) on 16 vCPUs, summing to 5.6 min.", "r²SCAN relaxation, 2 runs (14 atoms): 11 s (175 k-points, 6 steps) and 17 s (484 k-points, 5 steps) on 16 vCPUs (AMD EPYC).", "r²SCAN single point with band energies (14 atoms, 256 k-points, bands at 246 k-points): 63 s on 16 vCPUs (Intel Xeon).", "r²SCAN single point with density of states (14 atoms, 108 k-points, 864-point k-mesh for the density of states): 20 s on 16 vCPUs (AMD EPYC).", "r²SCAN+SOC single point with density of states (14 atoms, 108 k-points, 864-point k-mesh for the density of states): 2.0 min on 16 vCPUs (Intel Xeon).", "Together these used 2.6 vCPU-hours."]}}